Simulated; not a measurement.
{"formula": "Zr6Ru7Ga16", "space_group": "Fm-3m", "property": "plasma frequency and Fermi velocity", "method": {"name": "r²SCAN", "program": "The DFT code and BoltzTraP2 26.3.1", "known_error": "In our tests on 28 metals, its plasma frequencies missed the measured ones by 13% in the median and were mostly too high, most of all in the magnets Fe and FeSn, at 1.7 and 2.6 times the measured."}, "notes": ["BoltzTraP2 interpolated the bands from 752 irreducible k-points. The sums over the Fermi surface are at 300 K, without spin–orbit coupling. The plasma frequency is Drude's, unscreened. All electrons are taken to have one mean free path λ, which isn't calculated. Correlations that make electrons heavier are left out."], "structure": {"cell": {"a": 12.322}, "sites": [["Zr", "24e", 0.2833, 0, 0], ["Ru", "4a", 0, 0, 0], ["Ru", "24d", 0, 0.25, 0.25], ["Ga", "32f", 0.1238, 0.1238, 0.1238], ["Ga", "32f", 0.3445, 0.3445, 0.3445]], "relaxed_in": "r²SCAN", "starting_structure": "a calculated one from the Materials Project"}, "values": {"plasma_frequency_eV": 2.33, "rms_fermi_velocity_1e5_m_per_s": 2.69, "resistivity_times_mean_free_path_1e-16_ohm_m2": 28.2}, "ground_state": {"method": "r²SCAN", "program": "dft", "energy_above_hull_meV_per_atom": 64, "magnetic_order": "none"}, "notes_on_the_results": {"notes": ["On their own k-mesh, these sums have 0.46 states per eV and atom at the Fermi level."]}, "run_times": {"this_property": ["r²SCAN single point with band energies, 11 runs (29 atoms, 5×5×5 k-mesh): from 15 s (bands at 16 k-points) to 2.3 min (bands at 320 k-points) on 16 vCPUs (Intel Xeon), summing to 15 min.", "BoltzTraP2, band interpolation and Boltzmann transport, 6 runs (29 atoms): from 4 s (14 bands, 56 irreducible k-points) to 20 s (15 bands, 752 irreducible k-points) on 4 vCPUs (AMD EPYC), summing to 47 s.", "Together these used 4.0 vCPU-hours."]}}